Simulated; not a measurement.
{"formula": "C11H5F4NO", "space_group": "P-1", "property": "spin–orbit splittings at the band edges", "method": {"name": "r²SCAN with spin–orbit coupling", "program": "dft", "known_error": "In our tests on 11 semiconductors with no atom heavier than tellurium, r²SCAN's split-off energies were typically 5% under the measured ones (in Carrier and Wei, arXiv:cond-mat/0403409), while its gaps are usually too narrow, and its spin splittings have had only one test against measurement (Sakano et al., arXiv:1205.3005)."}, "notes": ["The bands, and so the gap, were made self-consistent with spin–orbit coupling, with no atom moved.", "The crystal has an inversion, which with time reversal keeps every level twofold, so no band's spins are split.", "Coordinates of k are in the reciprocal axes of the conventional cell.", "The remaining notes are on the crystal's structure and ground state.", "In a crystal of molecules, the gap in r²SCAN+rVV10 was typically 35 to 45% narrower than by G₀W₀ in our tests."], "values": {"r²SCAN_gap_without_the_coupling_eV": 2.74, "r²SCAN_gap_with_the_coupling_eV": 2.74, "valence_top_at": "zone-boundary point k = (0, 0.5, −0.5)", "conduction_bottom_at": "Γ", "valence_spin_splitting_meV": 0, "valence_spin_splitting_coefficient_α_eV_Å": 0, "conduction_spin_splitting_meV": 0, "conduction_spin_splitting_coefficient_α_eV_Å": 0}, "structure": {"cell": {"a": 4.93, "b": 7.047, "c": 13.054, "alpha": 100.26, "beta": 96.89, "gamma": 99.53}, "sites": [["C", "2i", 0.0102, 0.2875, 0.0904], ["C", "2i", 0.0293, 0.1243, 0.1475], ["C", "2i", 0.0356, 0.8092, 0.2514], ["C", "2i", 0.0465, 0.6547, 0.3055], ["C", "2i", 0.1928, 0.191, 0.8249], ["C", "2i", 0.1965, 0.0364, 0.8749], ["C", "2i", 0.2555, 0.1287, 0.2219], ["C", "2i", 0.2631, 0.9727, 0.2756], ["C", "2i", 0.2714, 0.6546, 0.378], ["C", "2i", 0.4902, 0.9701, 0.3515], ["C", "2i", 0.4978, 0.8141, 0.4005], ["H", "2i", 0.2341, 0.5065, 0.0373], ["H", "2i", 0.373, 0.0371, 0.933], ["H", "2i", 0.3658, 0.3141, 0.8422], ["H", "2i", 0.4282, 0.2523, 0.2416], ["H", "2i", 0.4313, 0.3564, 0.0928], ["O", "2i", 0.2215, 0.686, 0.9478], ["N", "2i", 0.2474, 0.4033, 0.083], ["F", "2i", 0.1698, 0.4964, 0.7126], ["F", "2i", 0.2784, 0.5073, 0.428], ["F", "2i", 0.2832, 0.1901, 0.5301], ["F", "2i", 0.2947, 0.8787, 0.6242]], "relaxed_in": "r²SCAN+rVV10", "starting_structure": "a measured one from the Crystallography Open Database"}, "ground_state": {"method": "r²SCAN+rVV10", "program": "dft", "energy_above_hull_meV_per_atom": 285, "magnetic_order": "none"}, "notes_on_the_results": {"notes": ["Without the coupling, neither edge is a threefold level that lies clear of the other bands, so no split-off energy is given."]}, "run_times": {"this_property": ["r²SCAN single point, 2 runs (44 atoms): 9 s (24 k-points) and 21 s (120 k-points) on 16 vCPUs (AMD EPYC).", "r²SCAN single point with band energies, 2 runs (44 atoms, 24 k-points): 13 s (bands at 23 k-points) and 20 s (bands at 97 k-points) on 16 vCPUs (AMD EPYC).", "r²SCAN+SOC single point with band energies (44 atoms, 24 k-points, with a search for the band edges over many further k-points): 20 s on 16 vCPUs (AMD EPYC).", "Together these used 22 vCPU-minutes."]}}